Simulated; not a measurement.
{"formula": "NaUS3", "space_group": "P2_1/m", "property": "effective masses", "method": {"name": "r²SCAN+rVV10 without spin–orbit coupling or phonons, as the bare bands' conductivity masses, averaged over each edge's carriers at 300 K", "program": "The DFT code and BoltzTraP2 26.3.1"}, "notes": ["A carrier's mass is the harmonic mean over directions.", "The distance to the next band is the least at one k-point, among the states within 0.1 eV of the edge.", "The masses are averaged over magnetic domains.", "The moments are held in their order, which a real crystal may have lost at 300 K. Another order, even of nearly the same energy, can halve or double a heavy mass.", "Values are capped at 50 mₑ. A heavier mass is only rough, and the interpolation's noise can make it far too light.", "In reality an actinide's 5f bands are much changed by spin–orbit coupling and by correlation, which are left out, so the figures for any edge that is made of them are only a rough guide.", "The remaining notes are on the crystal's structure and ground state.", "A partly filled 5f shell has several states in r²SCAN, and a calculation can end in one that is up to 0.1 eV per atom above the lowest, with another gap and another ranking of the magnetic orders.", "The ground state's moments on uranium are the spins alone, without the orbital moments that spin–orbit coupling brings. The real moments on uranium, and their order, may be quite different, or they may vanish.", "r²SCAN puts the filled 5f levels of uranium too high and the empty ones too low, so the real gap may be much wider than r²SCAN's.", "With spin–orbit coupling a gap in r²SCAN+rVV10 is usually too narrow, so it needn't be nearer the real one than the gap without.", "r²SCAN+rVV10 can choose the wrong magnetic order, or give one to a crystal that really has none."], "caution": "Some of these results are doubtful; see the notes after them.", "structure": {"cell": {"a": 6.937, "b": 4.04, "c": 9.437, "beta": 99.76}, "sites": [["Na", "2e", 0.2053, 0.25, 0.4411], ["U", "2e", 0.352, 0.25, 0.8252], ["S", "2e", 0.0167, 0.25, 0.6986], ["S", "2e", 0.5587, 0.25, 0.3323], ["S", "2e", 0.7069, 0.25, -0.003]], "relaxed_in": "r²SCAN+rVV10", "starting_structure": "a calculated one from the Alexandria database"}, "values": {"electron_mass_mₑ": 37, "electron_masses_by_direction_mₑ": {"along b": 28, "at 9° from [101]": 38, "at 21° from a": "over 50"}, "electron_density_of_states_mass_mₑ": 17, "effective_density_of_conduction_states_at_300_K_per_cm3": 1.8e+21, "distance_to_the_next_conduction_band_of_its_spin_eV": 0.02, "hole_mass_mₑ": "over 50", "hole_masses_by_direction_mₑ": {"at 3° from the normal to the bc plane": "over 50", "along b": "over 50", "at 3° from c": "over 50"}, "hole_density_of_states_mass_mₑ": 28, "effective_density_of_valence_states_at_300_K_per_cm3": 3.8e+21, "distance_to_the_next_valence_band_of_its_spin_eV": 0.04}, "ground_state": {"method": "r²SCAN+rVV10", "program": "dft", "energy_above_hull_meV_per_atom": 132, "magnetic_order": "antiferromagnetic"}, "notes_on_the_results": {"notes": ["Electrons: 28.1 mₑ along b, 37.5 at 9° from [101] and 54 at 21° from a, with a harmonic mean of 37.2. Their density-of-states mass, with all bands and valleys, is 17.0 mₑ. At the edge's own wavevector, the next band of its spin lies 0.12 eV higher. Among the states within 0.1 eV of the edge, that vertical distance falls to about 0.02 eV.", "Holes: 630 mₑ at 3° from the normal to the bc plane, 1600 along b and 1800 at 3° from c, with a harmonic mean of 1100. Their density-of-states mass, with all bands and valleys, is 28.2 mₑ. At the edge's own wavevector, the next band of its spin lies 0.06 eV lower. Among the states within 0.1 eV of the edge, that vertical distance falls to about 0.04 eV.", "The gap of these bands, 1.02 eV, is well under HSE06's, 2.14, so their edges may be other states than the real ones, or have other shapes.", "The magnetic cell is twice as large as the crystal's primitive cell. That folds the bands, so the next band can be the same one, brought from another wavevector."], "on_the_method": {"known_error": "We have no test on magnets or on bands as narrow as its electrons' and holes', whose masses depend strongly on the functional, and whose real carriers often hop as small polarons."}}, "run_times": {"this_property": ["r²SCAN+rVV10 single point with band energies, 5 runs (20 atoms, 72 k-points, spin-polarised): from 21 s (bands at 1 k-point) to 6.5 min (bands at 320 k-points) on 16 vCPUs, summing to 10 min.", "BoltzTraP2, band interpolation and Boltzmann transport (20 atoms, 20 bands, 277 irreducible k-points): 9 s on 4 vCPUs (AMD EPYC).", "Together these used 2.7 vCPU-hours."]}}